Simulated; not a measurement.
{"material": "amorphous Sn₅₇Ga₂₃Ge₂₀ oxide", "nominal_atomic_percent": {"Ga": 7.97, "Ge": 6.93, "O": 65.34, "Sn": 19.76}, "how_its_cells_were_made": "The learned potential PET-MAD-S 1.6 cooled 6 melts of about 101 atoms (starting temperature 3200 to 3500 K) at 70 to 76 K/ps, with its pressure corrected to DFT's, to 45% of their starting temperature, and then to 300 K in a few ps. VASP, in r²SCAN+rVV10 without spin, then relaxed each glass's atoms and volume at 0 K. Springs kept the hot anions from pairing. So fast a quench leaves more disorder than a real glass has, and the composition may really crystallise or unmix.", "cells": 6, "density": {"method": "The volume that VASP's r²SCAN+rVV10 gave after the learned potential's quench.", "known_error": "It was 4% from the measured density (root mean square) in 45 oxide glasses and dense films.", "g_per_cm3": 5.82}, "thermal_conductivity": {"method": "Calculated by the harmonic theory of Allen and Feldman, in r²SCAN+rVV10 without spin, by our plane-wave PAW DFT code. That relaxed each cell's atoms again at its volume, to 0.003 eV/Å, and found its force constants by perturbation theory, at 500 eV and Γ. They were interpolated to 4×4×4 wavevectors, with the long-ranged forces of the Born charges. A mode's diffusivity sums its couplings to the others by the heat flux, and we gave that sum's delta function a Gaussian's standard deviation of 1.1 meV, which is four spacings of the lower half of the modes. The modes have Bose–Einstein statistics, and the structure is frozen at every temperature. Anharmonicity, the long free paths of sound waves, any electrons' heat and a film's interfaces are left out.", "known_error": "It usually reads low, and it failed its check on films. For about 55 bulk oxide glasses at room temperature, it gave a median 0.8 of the measured value, and 0.65 to 1.1 for eight in ten. About a quarter of those were measured as diffusivities, which we multiplied by our own heat capacities. For 19 oxide and nitride films the median was 0.8 too, but that range was 0.5 to 1.6, and it predicted the changes between one laboratory's films no better than assuming none. In–Zn and In–Ga–Zn oxides read 0.45 to 0.75, and no oxide of Hf or Zr could be checked. Other temperatures are nearly unchecked, and the cold values can be much lower still, as Si₃N₄'s was at 100 K.", "numerical_tests": "In tests on three to fourteen oxide cells each, other k-points, a higher cutoff or HSE06 moved the value at 300 K by under 2%. Twice the atoms moved Al₂O₃'s by 2%, and SiO₂'s by −1 ± 8%. VASP's force constants, with our own sum, agreed within 3% in two cells.", "at_300_k_w_per_m_k": 0.765, "its_standard_error_over_the_cells": 0.02, "by_cell_at_300_k_w_per_m_k": {"1": 0.738, "2": 0.854, "3": 0.712, "4": 0.819, "5": 0.7, "6": 0.765}, "thermal_diffusivity_at_300_k_mm2_per_s": 0.317, "by_temperature_w_per_m_k": {"100 K": 0.412, "150 K": 0.552, "200 K": 0.648, "250 K": 0.716, "300 K": 0.765, "400 K": 0.825, "500 K": 0.859, "600 K": 0.879}}, "minimum_thermal_conductivity": {"method": "Cahill and Pohl's formula, for comparison, with the speeds of sound from Voigt's averages of VASP's r²SCAN+rVV10 elastic constants. For those a learned potential proposed how the ions follow a strain.", "known_error": "For about 75 oxides and nitrides, the value at 300 K was a median 1.0 times the measured one, and 0.7 to 1.6 for eight in ten. Such cells' Young's moduli average about a fifth under the measured ones, so the speeds are probably a tenth low.", "longitudinal_and_transverse_speeds_km_per_s": [5.17, 2.67], "at_300_k_w_per_m_k": 0.95, "at_high_temperature_w_per_m_k": 1.1}, "thermodynamics": {"method": "Our harmonic sums over the same r²SCAN+rVV10 modes of our DFT code, at constant volume.", "known_error": "They weren't checked against measurements. They leave out anharmonicity, expansion, the glass transition and the configurational entropy.", "heat_capacity_j_per_g_k": {"100 K": 0.17, "150 K": 0.256, "200 K": 0.323, "250 K": 0.375, "300 K": 0.413, "400 K": 0.464, "500 K": 0.494, "600 K": 0.512}, "vibrational_entropy_at_300_k_j_per_k_and_mole_of_atoms": 19.1, "zero_point_energy_mev_per_atom": 71.7}, "vibrations": {"method": "Our sums over the same harmonic r²SCAN+rVV10 modes and Allen–Feldman diffusivities of our DFT code, with the cells pooled. A participation ratio is 1 where all atoms share a mode's energy equally.", "known_error": "They weren't checked against measurements. In four cells of various glasses, VASP's wavenumbers agreed within about 5 cm⁻¹ (root mean square). So small a cell describes the lowest band poorly, and overstates a localised mode's participation ratio.", "columns": ["per cent of the modes", "their mean diffusivity in mm²/s", "per cent of the conductivity at 300 K", "their mean participation ratio at Γ", "per cent of the infrared intensity at Γ, by the Born charges of every cell"], "by_wavenumber_per_cm": {"0 to 50": [1.4, 0.995, 6.0, 0.15, 0.2], "50 to 100": [6.5, 0.537, 14.8, 0.29, 1.0], "100 to 150": [9.4, 0.425, 16.5, 0.33, 1.8], "150 to 200": [9.7, 0.379, 14.8, 0.38, 3.5], "200 to 250": [9.2, 0.324, 11.5, 0.41, 5.4], "250 to 300": [8.6, 0.276, 8.8, 0.39, 6.9], "300 to 350": [6.7, 0.225, 5.3, 0.35, 8.0], "350 to 400": [5.1, 0.192, 3.2, 0.28, 7.6], "400 to 450": [5.7, 0.206, 3.6, 0.26, 8.7], "450 to 500": [5.5, 0.217, 3.4, 0.26, 9.7], "500 to 550": [5.8, 0.223, 3.3, 0.25, 10.7], "550 to 600": [5.3, 0.221, 2.8, 0.22, 9.1], "600 to 650": [4.2, 0.221, 2.0, 0.2, 7.0], "650 to 700": [4.0, 0.21, 1.6, 0.19, 6.0], "700 to 750": [3.9, 0.16, 1.1, 0.15, 4.5], "750 to 800": [4.2, 0.132, 0.8, 0.12, 4.5], "800 to 850": [2.7, 0.074, 0.3, 0.07, 2.7], "850 to 900": [1.6, 0.052, 0.1, 0.04, 2.4], "900 to 950": [0.4, 0.018, 0.0, 0.02, 0.4]}}, "dielectric_response": {"method": "Perturbation theory in r²SCAN+rVV10 by our DFT code, on a shifted 2×2×2 mesh, with the ions' part from the harmonic modes at Γ. One soft mode can dominate that part in a cell, so these are medians over every cell.", "known_error": "These weren't themselves checked against measurements. In 356 oxide cells both constants were a median 2% above those of a method in VASP, whose static constant erred by about 25% against measured oxides. That one was 1.6 to 1.8 times too high for five of nine films with much La or Zr, and only 0.4 to 0.6 of the four highest measured constants, those of Nb₂O₅, SrTa₂O₆, LaLuO₃ and a bismuth borate.", "electronic_dielectric_constant": 3.87, "static_dielectric_constant": 13.3, "mean_born_charges_e": {"Ga": 3.12, "Ge": 3.59, "O": -1.99, "Sn": 4.06}}, "run_times": ["r²SCAN+rVV10 relaxation, perturbation theory with a field and Allen–Feldman sums in our DFT code, 6 runs (101 atoms): 628 to 751 s each on 16 vCPUs (AMD EPYC)."]}